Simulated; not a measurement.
{"formula": "CrNbO4", "space_group": "Pbcn", "property": "effective masses", "method": {"name": "r²SCAN+U without spin–orbit coupling or phonons, as the bare bands' conductivity masses, averaged over each edge's carriers at 300 K", "program": "The DFT code and BoltzTraP2 26.3.1"}, "notes": ["A carrier's mass is the harmonic mean over directions.", "The distance to the next band is the least at one k-point, among the states within 0.1 eV of the edge.", "A density-of-states mass is that of one band with both spins which would hold as many carriers.", "The moments are held in their order, which a real crystal may have lost at 300 K. Another order, even of nearly the same energy, can halve or double a heavy mass.", "These masses can depend strongly on the U, and with the same U two codes differed by a quarter in one of our tests. Real carriers in such a crystal may hop as small polarons, which are left out.", "Coordinates of k are in the reciprocal axes of the conventional cell.", "The remaining notes are on the crystal's structure and ground state.", "In our tests on oxides, the gap in r²SCAN with a U missed measured ones by 0.5 eV on average, and was about as often too wide as too narrow.", "r²SCAN+U can choose the wrong magnetic order, or give one to a crystal that really has none."], "caution": "Some of these results are doubtful; see the notes after them.", "structure": {"cell": {"a": 4.659, "b": 5.579, "c": 9.946}, "sites": [["Cr", "4a", 0, 0, 0], ["Nb", "4c", 0, 0.3449, 0.25], ["O", "8d", 0.2172, 0.2689, 0.0867], ["O", "8d", 0.2232, 0.0394, 0.3338]], "relaxed_in": "r²SCAN+U (U = 1 eV on Cr)", "starting_structure": "a calculated one from the Alexandria database"}, "values": {"electron_mass_mₑ": 3.2, "electron_masses_by_direction_mₑ": {"along a": 1.9, "along c": 3.4, "along b": 9.8}, "electron_density_of_states_mass_mₑ": 6.7, "effective_density_of_conduction_states_at_300_K_per_cm3": 4.3e+20, "conduction_bottom_at": "near k = (0.36, 0.42, 0.25)", "distance_to_the_next_conduction_band_of_its_spin_eV": 0.0, "distance_to_the_conduction_bottom_of_the_other_spin_eV": 0.2, "hole_mass_mₑ": 2.6, "hole_masses_by_direction_mₑ": {"along a": 2.1, "along c": 2.5, "along b": 3.9}, "hole_density_of_states_mass_mₑ": 1.6, "effective_density_of_valence_states_at_300_K_per_cm3": 5.2e+19, "valence_top_at": "Γ", "distance_to_the_next_valence_band_of_its_spin_eV": 0.15, "distance_to_the_valence_top_of_the_other_spin_eV": 1.23}, "ground_state": {"method": "r²SCAN+U", "program": "dft", "energy_above_hull_meV_per_atom": 0, "magnetic_order": "ferromagnetic"}, "notes_on_the_results": {"on_the_method": {"known_error": "We have no test on magnets or on bands as narrow as its electrons', whose masses depend strongly on the functional and the U, and whose real carriers often hop as small polarons."}}, "run_times": {"this_property": ["r²SCAN+U single point with band energies, 7 runs (24 atoms, 168 k-points, spin-polarised): from 30 s (bands at 283 k-points) to 1.9 min (bands at 320 k-points) on 16 vCPUs, summing to 7.3 min.", "BoltzTraP2, band interpolation and Boltzmann transport (24 atoms, 16 bands, 790 irreducible k-points): 24 s on 4 vCPUs (Intel Xeon).", "Together these used 2.0 vCPU-hours."]}}